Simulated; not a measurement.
{"material": "amorphous Zr₃₅Al₂₇Ti₂₁Si₁₇ oxide", "nominal_atomic_percent": {"Al": 9.42, "O": 65.1, "Si": 5.93, "Ti": 7.33, "Zr": 12.22}, "how_its_cells_were_made": "The learned potential PET-MAD-S 1.6 cooled 6 melts of about 101 atoms (starting temperature 3400 to 4100 K) at 75 to 90 K/ps, with its pressure corrected to DFT's, to 45% of their starting temperature, and then to 300 K in a few ps. VASP, in r²SCAN+rVV10 without spin, then relaxed each glass's atoms and volume at 0 K. Springs kept the hot anions from pairing. So fast a quench leaves more disorder than a real glass has, and the composition may really crystallise or unmix.", "cell": "Number 3 of 6. One cell's values scatter about the glass's.", "atoms_in_the_cell": {"Al": 10, "O": 65, "Si": 6, "Ti": 7, "Zr": 12}, "structure": {"method": "A learned potential's quench, last relaxed in r²SCAN+rVV10 by our DFT code.", "cubic_cell_side_angstrom": 10.587, "positions_angstrom": {"Al": [[8.01, 4.98, 10.39], [5.66, 7.8, 1.87], [5.38, 0.08, 3.57], [9.28, 7.57, 4.7], [0.06, 2.4, 2.78], [7.26, 3.71, 7.54], [3.99, 7.81, 6.74], [4.42, 2.9, 3.52], [2.85, 10.12, 8.1], [3.27, 7.61, 0.91]], "O": [[6.61, 6.46, 2.38], [6.87, 9.42, 8.95], [1.58, 7.82, 0.56], [10.33, 3.68, 3.99], [5.49, 8.61, 6.15], [6.88, 4.56, 9.07], [2.87, 1.71, 0.41], [4.84, 7.35, 0.08], [3.61, 10.2, 3.87], [3.89, 5.97, 6.67], [6.04, 7.04, 7.95], [10.26, 7.68, 3.26], [1.51, 1.48, 3.25], [0.36, 1.55, 9.35], [8.46, 2.32, 10.43], [1.57, 4.12, 9.71], [4.23, 0.53, 8.74], [4.58, 1.35, 2.51], [9.65, 4.93, 9.72], [7.86, 4.21, 1.4], [4.03, 7.21, 2.51], [1.78, 5.85, 3.85], [5.83, 4.07, 6.39], [9.86, 7.52, 0.44], [5.33, 3.39, 0.47], [1.27, 9.98, 5.02], [6.37, 0.86, 10.38], [8.55, 4.8, 6.78], [10.52, 5.37, 1.78], [8.51, 10.25, 4.36], [8.27, 2.08, 5.4], [0.77, 10.36, 0.82], [1.13, 6.46, 8.61], [6.06, 0.61, 5.16], [8.86, 2.61, 7.93], [8.65, 7.68, 8.24], [7.32, 6.6, 10.41], [3.72, 8.6, 8.26], [9.18, 1.5, 2.56], [3.74, 9.46, 0.89], [10.34, 7.21, 5.99], [1.33, 9.84, 8.83], [1.84, 8.97, 2.77], [6.88, 0.49, 2.53], [0.65, 4.55, 6.87], [3.31, 3.1, 7.62], [7.9, 10.4, 6.92], [3.31, 3.72, 2.36], [9.33, 10.15, 9.65], [4.05, 5.12, 9.3], [5.96, 6.33, 4.95], [6.41, 2.06, 7.8], [8.82, 5.88, 4.16], [6.17, 3.26, 3.21], [3.71, 2.19, 4.99], [3.11, 0.34, 6.57], [9.01, 9.5, 1.81], [3.01, 8.0, 5.29], [2.71, 5.69, 0.99], [5.89, 8.78, 3.52], [0.31, 2.94, 1.14], [0.76, 1.88, 6.06], [4.25, 4.67, 4.34], [6.53, 8.99, 0.91], [7.75, 8.06, 5.42]], "Si": [[7.68, 0.58, 5.49], [0.34, 0.0, 9.82], [8.44, 0.1, 2.78], [2.43, 9.1, 4.3], [4.98, 5.22, 5.69], [6.21, 7.95, 4.87]], "Ti": [[5.64, 6.08, 9.4], [3.21, 5.55, 2.91], [0.24, 8.62, 1.74], [7.27, 8.46, 7.42], [0.0, 5.52, 3.47], [10.25, 3.01, 10.11], [2.03, 1.07, 5.15]], "Zr": [[4.57, 1.8, 6.9], [0.8, 6.01, 10.58], [6.74, 2.3, 1.27], [9.83, 3.15, 6.15], [7.84, 1.02, 8.87], [2.41, 4.81, 7.92], [8.2, 8.49, 10.5], [3.37, 3.63, 0.28], [9.97, 6.14, 7.52], [7.31, 4.94, 3.18], [5.12, 9.83, 10.01], [2.69, 0.43, 1.87]]}}, "density": {"method": "The volume that VASP's r²SCAN+rVV10 gave after the learned potential's quench.", "known_error": "It was 4% from the measured density (root mean square) in 45 oxide glasses and dense films.", "g_per_cm3": 4.07}, "thermal_conductivity": {"method": "Calculated by the harmonic theory of Allen and Feldman, in r²SCAN+rVV10 without spin, by our plane-wave PAW DFT code. That relaxed the cell's atoms again at its volume, to 0.003 eV/Å, and found its force constants by perturbation theory, at 500 eV and Γ. They were interpolated to 4×4×4 wavevectors, with the long-ranged forces of the Born charges. A mode's diffusivity sums its couplings to the others by the heat flux, and we gave that sum's delta function a Gaussian's standard deviation of 1.3 meV, which is four spacings of the lower half of the modes. The modes have Bose–Einstein statistics, and the structure is frozen at every temperature. Anharmonicity, the long free paths of sound waves, any electrons' heat and a film's interfaces are left out.", "known_error": "It usually reads low, and it failed its check on films. For about 55 bulk oxide glasses at room temperature, it gave a median 0.8 of the measured value, and 0.65 to 1.1 for eight in ten. About a quarter of those were measured as diffusivities, which we multiplied by our own heat capacities. For 19 oxide and nitride films the median was 0.8 too, but that range was 0.5 to 1.6, and it predicted the changes between one laboratory's films no better than assuming none. In–Zn and In–Ga–Zn oxides read 0.45 to 0.75, and no oxide of Hf or Zr could be checked. Other temperatures are nearly unchecked, and the cold values can be much lower still, as Si₃N₄'s was at 100 K.", "at_300_k_w_per_m_k": 1.02, "along_x_y_and_z_at_300_k_w_per_m_k": [1.04, 1.02, 0.988], "by_temperature_w_per_m_k": {"100 K": 0.447, "150 K": 0.662, "200 K": 0.819, "250 K": 0.933, "300 K": 1.02, "400 K": 1.12, "500 K": 1.18, "600 K": 1.22}}, "dielectric_response": {"method": "Perturbation theory in r²SCAN+rVV10 by our DFT code, on a shifted 2×2×2 mesh, with the ions' part from the harmonic modes at Γ. One soft mode can dominate that part in a cell.", "known_error": "These weren't themselves checked against measurements. In 356 oxide cells both constants were a median 2% above those of a method in VASP, whose static constant erred by about 25% against measured oxides. That one was 1.6 to 1.8 times too high for five of nine films with much La or Zr, and only 0.4 to 0.6 of the four highest measured constants, those of Nb₂O₅, SrTa₂O₆, LaLuO₃ and a bismuth borate.", "electronic_dielectric_constant": 3.87, "static_dielectric_constant": 15.8, "mean_born_charges_e": {"Al": 3.04, "O": -2.21, "Si": 3.52, "Ti": 4.49, "Zr": 5.07}}, "run_times": ["r²SCAN+rVV10 relaxation, perturbation theory with a field and Allen–Feldman sums in our DFT code (100 atoms): 523 s on 16 vCPUs (AMD EPYC)."]}